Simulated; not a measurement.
{"formula": "CaMg3SiN4", "space_group": "I4_1/a", "property": "point defect", "of": {"defect": "La on Ca's site"}, "method": {"name": "r²SCAN supercell at one k-point, searched from several starting structures in PBEsol, corrected for its size, and set against HSE06's band edges", "program": "VASP 6.6.1, with our DFT code for the band edges and the permittivity, and pydefect 0.10.1 for the correction"}, "notes": ["Charges from +1 to −3 were calculated, in a supercell of 72 atoms whose images lie 10.5 Å apart. There, at one mean-value k-point, away from Γ, VASP relaxed 19 defect structures with PBEsol, and then, with r²SCAN, the best at each charge that the defect held. A relaxation stops, often at its first step in the second functional, once it is predicted to gain under 4 meV more in the first or 8 meV in the second, and that gain is counted. One that runs out of steps may have up to 50 meV left. The size correction (after Kumagai and Oba) uses a static permittivity of 12.6 to 15.0 by axis.", "Where La has a partly filled d or f shell, its levels are less sure, since r²SCAN misplaces such a shell.", "The remaining notes are on the crystal's structure and ground state.", "The gap in r²SCAN is typically 20 to 30% too narrow, by our tests."], "caution": "Some of these results are doubtful; see the notes after them.", "structure": {"origin_choice": 2, "cell": {"a": 11.376, "c": 13.413}, "sites": [["Ca", "16f", 0.2255, 0.0148, 0.4037], ["Mg", "16f", 0.0067, 0.3841, 0.3221], ["Mg", "16f", 0.0155, 0.0886, 0.0605], ["Mg", "16f", 0.0294, 0.094, 0.5612], ["Si", "16f", 0.0399, 0.0693, 0.8032], ["N", "16f", 0.0398, 0.3992, 0.9137], ["N", "16f", 0.0539, 0.4289, 0.699], ["N", "16f", 0.0877, 0.4226, 0.1843], ["N", "16f", 0.0992, 0.42, 0.4537]], "relaxed_in": "r²SCAN", "starting_structure": "a measured one from the Crystallography Open Database"}, "values": {"host_band_gap_eV": 3.7, "stable_charges": [1, 0], "further_charges_may_be_stable": true, "transition_levels": [{"charges": "+1/0", "above_valence_band_eV": null, "below_conduction_band_eV": null}], "formation_energy_with_fermi_level_at_valence_band_top_eV": {"+1": -2.49, "0": null, "-1": 4.95, "-2": 9.08}, "formation_energy_with_fermi_level_in_mid_gap_eV": -0.64, "growth_for_these_energies": {"favours_the_defect": "most", "chemical_potentials_from_elements_at_0_K_eV": {"La": -0.83, "Ca": -0.76}, "in_equilibrium_with": ["solid Mg₃N₂ from the Materials Project", "solid MgSiN₂ from the Materials Project", "solid LaN from our own calculations", "solid La₂MgSi₂ from the Materials Project"]}, "unpaired_electrons": {"+1": 0, "0": 1}}, "ground_state": {"method": "r²SCAN", "program": "our DFT code", "energy_above_hull_meV_per_atom": 0, "magnetic_order": "none"}, "notes_on_the_results": {"notes": ["Aligned by the mean electrostatic potential, HSE06's valence-band top lies 0.58 eV below r²SCAN's, and its conduction-band bottom 0.02 eV above r²SCAN's, whose gap is 3.10 eV with the supercell's settings. Unless it is said below, a deep level stays put while those edges move, so its depth changes by that edge's shift.", "It isn't known whether the defect can turn negative.", "At a charge of +1, it has 6 N at 2.53 to 2.87 Å and 3 Mg at 3.12 to 3.15 Å, where Ca had 6 N at 2.53 to 2.91 Å and 3 Mg at 3.06 to 3.08 Å. At a charge of 0 the defect has the localised electron. 59% of its orbital is on one La, with 22% in all on two Ca nearby. The La's 7 bonds to N, of 2.53 to 3.11 Å, change by between −0.03 and +0.15 Å.", "The following capture's numbers are only for information, and aren't settled, since the energy of one of its two charges isn't. At a charge of 0 the defect can capture a hole from the valence-band top, which frees 3.30 eV. The atoms then move, by 1.6 amu^½ Å in mass-weighted distance, and give 0.55 eV to phonons, so the emission peaks at 2.75 eV. Of that relaxation, 0.28 eV is the correction for the cell's size, mostly for the ions' polarisation beyond it. The motion and its forces are only those within the cell. By the forces that set off that motion, the phonons' mean energy is 59 meV, and so the Huang–Rhys factor is 9.4. That makes the band 0.42 eV wide at half its height in the cold, and 0.47 eV at 300 K. The two states' parabolas cross 3.5 eV up, which is the classical barrier to capture without light. Any error in HSE06's gap passes into these energies.", "At a charge of 0 the electron settles on La, whose empty 4f levels r²SCAN puts too low, so that charge's energy and levels aren't settled.", "These numbers aren't settled, and are only for information. With the Fermi level at the valence-band top, the formation energy came out at 0.81 eV at a charge of 0. A localised carrier's energy is from an orbital of the distorted cell without it, and moves with its band edge from r²SCAN to HSE06. Counted from the valence-band top, the runs put the level (+1/0) at 3.30 eV.", "With the Fermi level at the valence-band top, the formation energy is 13.54 eV at a charge of −3. By these runs that charge is never stable, and in a larger cell the defect may not keep it.", "N₂ is taken as no richer than at 1000 K and 1 bar, and all else is at 0 K. With the Fermi level less than 2.49 eV above the valence-band top its energy is below zero, so it would form until it had pushed the Fermi level back.", "Only the nearest neighbours are listed, so longer bonds may be left out. HSE06 often makes so wide a gap too narrow, by a few tenths of an eV or, in the widest, by over 2 eV, so levels may lie further from one edge or both than is given, and one just inside the true gap may be missed. The edges' error also passes into the formation energies of charged states, and of those with a shallow or localised carrier."], "on_the_method": {"known_error": "Twenty donors' levels were 0.15 eV from measured ones on average, but the seven deeper than 0.1 eV were 0.4 off and the worst 1.4; formation energies were 0.5 eV off for Schottky and Frenkel pairs, nearly all in halides, and a like calculation of neutral oxygen vacancies was 0.8 eV off."}}, "run_times": {"this_property": ["Our DFT code, r²SCAN single point (72 atoms, 16 k-points): 9 s on 16 vCPUs (AMD EPYC).", "Our DFT code, HSE06 single point with band energies (72 atoms, 2×2×2 k-mesh, bands at 1 k-point): 2.9 min on 32 vCPUs (AMD EPYC).", "Our DFT code, r²SCAN single point with band energies (72 atoms, 3×3×3 k-mesh, bands at 4 k-points): 15 s on 16 vCPUs (AMD EPYC).", "Our DFT code, r²SCAN DFPT Γ-point phonons, permittivity and Born charges with their ground state (72 atoms, 16 k-points, further k-points of its own for the field's response): 6.1 min on 16 vCPUs (AMD EPYC).", "pydefect, finite-size charge corrections, 25 runs: 2 to 3 s each on 4 vCPUs (AMD EPYC), summing to 55 s.", "Its runs, timed or not, include those on the perfect crystal, and any on an element, but not those behind its hull of competing phases."]}}